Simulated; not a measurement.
{"formula": "Fe2Ni", "space_group": "Cmcm", "property": "surface energy and work function", "of": {"face": "(0 1 0)", "termination": "FeNi, with 2 Fe at 1.95 Å beneath it as cut"}, "method": {"name": "r²SCAN on a slab", "program": "dft", "known_error": "In our r²SCAN tests on four faces of Fe and Ni, work functions were 0.25 to 1.0 eV too low, and Fe's mean surface energy matched measurement; other magnets' are untested."}, "notes": ["The slab was started in the crystal's magnetic order, and no other was tried at the face.", "The surface stress is rough: in our test on one face of a metal, it went from 0.8 to 1.9 N/m with the mesh and the thickness.", "The moments are sizes, for each element's outermost atoms, however deep those lie. Each is within a sphere whose radius is about 0.4 of its atom's shortest bond, so a change in that bond at the face changes the value by that alone.", "The cut breaks 33.2 Fe–Ni (2.46 Å), 16.6 Fe–Fe (2.67 Å) and 16.6 Ni–Ni (2.60 Å) bonds per nm², for the two new faces together.", "The slab is bare and stoichiometric. A learned potential (PET-OMat) chose its cut and starting positions, from which r²SCAN relaxed it. A reconstruction may have been missed, and no other thickness was tried.", "The remaining notes are on the crystal's structure and ground state.", "r²SCAN puts the magnetic metals Cr, Fe and Co too low in energy beside many of their compounds, so one that has been made can seem unstable, most of all where that element is among its competing phases.", "r²SCAN can give a metal moments that are too large, or that the real one lacks, and can choose the wrong order."], "caution": "The crystal's structure or ground state is in some doubt; see the notes after the results.", "values": {"surface_energy_J_per_m2": 2.35, "work_function_eV": 4.59, "tensile_surface_stress_averaged_over_directions_N_per_m": 2.9, "outer_atoms_move_out_from_slab_middle_A": {"Ni": -0.16, "Fe": 0.06}, "moment_within_spheres_of_topmost_atoms_μB": {"Fe": 3.21, "Ni": 0.85}, "their_moment_within_spheres_in_the_crystal_μB": {"Fe": 3.05, "Ni": 0.9}}, "structure": {"cell": {"a": 3.228, "b": 11.513, "c": 3.736}, "sites": [["Fe", "4c", 0, 0.0829, 0.25], ["Fe", "4c", 0, 0.7511, 0.25], ["Ni", "4c", 0, 0.4214, 0.25]], "relaxed_in": "r²SCAN", "starting_structure": "a calculated one from the Alexandria database", "slab": {"atoms": 18, "thickness_A": 17.3, "surface_cell": {"a": 3.74, "b": 3.23, "gamma": 90.0}}}, "ground_state": {"method": "r²SCAN", "program": "dft", "energy_above_hull_meV_per_atom": 37, "magnetic_order": "ferromagnetic"}, "notes_on_the_results": {"notes": ["The remaining notes are on the crystal's structure and ground state.", "Learned potentials relaxed some other structures of this formula and put them higher, and DFT didn't calculate them, so one may still be lower."]}, "run_times": {"this_property": ["The learned potential PET-OMat, first guess at the structure, which DFT may not use (6 atoms): 11 s on 4 vCPUs (Intel Xeon).", "The learned potential PET-OMat, screening and relaxations of candidate slabs, 3 runs (at most 96 atoms): from 35 s (1 face) to 2.2 min (14 faces) on 16 vCPUs, summing to 3.4 min.", "r²SCAN relaxation in a fixed cell (36 atoms, 48 k-points, spin-polarised, cell with vacuum, 6 steps): 3.2 min on 16 vCPUs (Intel Xeon 6975P-C).", "r²SCAN single point (36 atoms, 88 k-points, spin-polarised, cell with vacuum): 7 s on one H100 GPU.", "r²SCAN single point, 3 runs (6 atoms, spin-polarised): from 60 s (3,060 k-points) to 1.9 min (2,816 k-points) on 4 vCPUs, summing to 4.0 min.", "r²SCAN relaxation in a fixed cell, 2 runs (spin-polarised, cell with vacuum): 50 s (18 atoms, 120 k-points, 4 steps) and 96 s (24 atoms, 84 k-points, 5 steps) on 16 vCPUs (AMD EPYC).", "r²SCAN single point, 2 runs (spin-polarised, cell with vacuum): 54 s (18 atoms, 255 k-points) and 1.9 min (24 atoms, 170 k-points) on 16 vCPUs (AMD EPYC).", "Together these used 3.4 vCPU-hours and 7 s of an H100.", "These runs were for 3 cuts of its faces together."]}}